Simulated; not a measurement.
{"formula": "AtI", "space_group": "Cmcm", "property": "effective masses", "method": {"name": "r²SCAN+rVV10 without spin–orbit coupling or phonons, as the bare bands' conductivity masses, averaged over each edge's carriers at 300 K", "program": "The DFT code and BoltzTraP2 26.3.1", "known_error": "Without spin–orbit coupling, masses in compounds of Tl, Pb, Bi, Po or At can be far off, and in our tests on two lead chalcogenides were about four times the measured ones or more."}, "notes": ["A carrier's mass is the harmonic mean over directions.", "The distance to the next band is the least at one k-point, among the states within 0.1 eV of the edge.", "Spin–orbit coupling on its heavy atoms can change the masses markedly.", "Coordinates of k are in the reciprocal axes of the conventional cell.", "The remaining notes are on the crystal's structure and ground state.", "Nearly all the compounds of At from which the hull is built are copies of like elements' compounds, so a missing competing phase is likelier than usual.", "Spin–orbit coupling, left out unless a result names it, is strong in At. In our r²SCAN tests it raised four astatides' formation energies by 0.2 eV per At atom, lowered KAtF₄'s by as much, and narrowed the astatides' gaps by up to 0.9 eV.", "The gap of a halide in r²SCAN+rVV10 is typically 25 to 35% too narrow, by our tests.", "With spin–orbit coupling a gap in r²SCAN+rVV10 is usually too narrow, so it needn't be nearer the real one than the gap without."], "values": {"electron_mass_mₑ": 0.97, "electron_masses_by_direction_mₑ": {"along b": 0.72, "along c": 0.76, "along a": 2.7}, "electron_density_of_states_mass_mₑ": 1.8, "effective_density_of_conduction_states_at_300_K_per_cm3": 5.8e+19, "conduction_bottom_at": "near k = (1, 0, 0.39)", "distance_to_the_next_conduction_band_eV": 0.0, "hole_mass_mₑ": 0.4, "hole_masses_by_direction_mₑ": {"along c": 0.19, "along b": 0.49, "along a": 7.8}, "hole_density_of_states_mass_mₑ": 3.3, "effective_density_of_valence_states_at_300_K_per_cm3": 1.5e+20, "valence_top_at": "near k = (0.49, 0.49, 0.48)", "distance_to_the_next_valence_band_eV": 0.0}, "structure": {"cell": {"a": 7.255, "b": 5.055, "c": 9.56}, "sites": [["At", "4a", 0, 0, 0], ["I", "4c", 0, 0.3577, 0.25]], "relaxed_in": "r²SCAN+rVV10", "starting_structure": "a guess, made by putting other elements into another crystal's structure, with its cell estimated from like compounds, by learned potentials and a fit to DFT's volumes"}, "ground_state": {"method": "r²SCAN+rVV10", "program": "dft", "energy_above_hull_meV_per_atom": 0, "magnetic_order": "none"}, "notes_on_the_results": {"notes": ["The remaining notes are on the crystal's structure and ground state.", "Rough estimates put some other structures of this formula higher. They rest partly on a stored DFT result in the DFT code's r²SCAN, shifted by a fit to the scale of the DFT code's r²SCAN+rVV10, and partly on a structure that a learned potential relaxed, and DFT didn't."]}, "run_times": {"this_property": ["r²SCAN+rVV10 single point with band energies, 2 runs (4 atoms, 75 k-points): 8 s (bands at 2 k-points) and 10 s (bands at 60 k-points) on 4 vCPUs (AMD EPYC).", "r²SCAN+rVV10 single point with band energies, 5 runs (4 atoms, 75 k-points): from 8 s (bands at 251 k-points) to 13 s (bands at 320 k-points) on 16 vCPUs, summing to 55 s.", "BoltzTraP2, band interpolation and Boltzmann transport (4 atoms, 5 bands, 801 irreducible k-points): 31 s on 4 vCPUs (AMD EPYC).", "Together these used 18 vCPU-minutes."]}}